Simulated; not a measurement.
{"formula": "SnTe", "space_group": "Cmcm", "property": "Mössbauer parameters", "of": {"nucleus": "119Sn"}, "method": {"name": "r²SCAN+rVV10", "program": "dft", "known_error": "These runs use's own PAW data, which differ from the ground state's."}, "notes": ["The parameters are for atoms at rest. Velocities are for the γ ray of 23.87 keV. The splitting has the sign of eQVzz, for the excited level's tabulated quadrupole moment Q of −132 mb (Stone, IAEA, INDC(NDS)-0833, 2021).", "The isomer shift is against CaSnO₃ or SnO₂, from the density at the nucleus by a straight line that is fitted to the measured shifts of 27 sites. How well it ranks similar crystals hasn't been tested.", "Spin–orbit coupling is left out, which can move the gradients at and beside Sn and Te. In our tests it moved some heavy elements' by next to nothing, and Bi's in Bi₂Se₃ by over half."], "caution": "The crystal's structure or ground state is in some doubt; see the notes after the results.", "structure": {"cell": {"a": 4.505, "b": 12.434, "c": 4.523}, "sites": [["Sn", "4c", 0, 0.1296, 0.25], ["Te", "4c", 0, 0.3634, 0.25]], "relaxed_in": "r²SCAN+rVV10", "starting_structure": "a calculated one from the Alexandria database"}, "values": {"sites": {"Sn": {"isomer_shift_mm_per_s": 3.37, "quadrupole_splitting_mm_per_s": 0.84, "Vzz_1e21_V_per_m2": -10.2, "asymmetry": 0.05, "Vzz_axis": "along b (towards a neighbouring Te)"}}}, "ground_state": {"method": "r²SCAN+rVV10", "program": "dft", "energy_above_hull_meV_per_atom": 26, "magnetic_order": "none"}, "notes_on_the_results": {"notes": ["By Löwdin's projections in the DFT code, Sn's valence shell holds 1.86 s and 1.97 p electrons, of which the p orbital along the axis of Vzz holds 0.70 electrons, and the two across it 0.64 each on average. These counts move charge from anions to cations, so they compare only between sites with like neighbours, and to about 0.03 electron. In our tests an imbalance of under 0.2 electron followed the gradient poorly. In a few test crystals an s electron was worth about +3.6 mm/s of shift, and a p electron −0.4.", "The remaining notes are on the crystal's structure and ground state.", "The crystal lies 26 meV per atom above another structure of this formula, a measured one (COD 4031692) in space group Fm-3m.", "The ground state's bands, in r²SCAN+rVV10, touch or overlap only slightly, and that functional can close a real gap."]}, "run_times": {"this_property": ["r²SCAN+rVV10 single point with electric field gradients (4 atoms, 7,776 k-points): 2.3 min on 4 vCPUs (Intel Xeon).", "r²SCAN+rVV10 single point with electric field gradients on a coarser k-mesh as a check (4 atoms, 3,234 k-points): 93 s on 4 vCPUs (Intel Xeon).", "r²SCAN+rVV10 single point (4 atoms, 288 k-points): 11 s on 4 vCPUs (AMD EPYC).", "Together these used 16 vCPU-minutes."]}}